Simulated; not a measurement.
{"material": "amorphous Mg₀.₈B₀.₂O₁.₁ on GaN", "family": "amorphous insulators on GaN and silicon carbide", "design": {"channel": "GaN", "host": "Mg", "guest": "B", "share": 0.2, "nitrogen": 0}, "what": "one periodic stack of amorphous Mg₀.₈B₀.₂O₁.₁ and GaN(0001), with two interfaces", "formula": "Ga120Mg56B14H18N120O86", "method": "Quenched from the melt with the learned potential PET-MAD, and partly relaxed in r²SCAN with the channel's inner planes held. The barriers use this stack's line-up, HSE06 edges for the channel, and dielectric-dependent PBE0 edges for the vibrating glass. The channel is two mirrored halves, whose backs are capped with hydrogen and face each other across a gap.", "check_against_measurements": {"summary": "Barriers for holes were compared with 18 photoemission values from three groups, mostly of simple oxides on GaN. A change of insulator within one group's values was 0.63 eV off, against 1.03 eV for predicting no change, but among the metal oxides alone it was hardly better than predicting no change. Barriers for electrons failed the same check (1.6 eV off, no better than no change), and oxynitrides, the interface's own dipole and the other properties are unchecked.", "properties": {"barrier for holes": {"bar": "missed, with an error in a change of 0.63 eV, where 0.5 was allowed and predicting no change gives 1.03", "least_change_taken_as_resolved": "0.65 eV"}}, "failed": {"barrier for electrons": "an error in a change of 1.63 eV, against a bar of 0.50 and 1.60 for predicting no change"}}, "known_limit": "Against 12 measured cases on GaN and SiC, ten of this method's conduction edges were within about 0.8 eV, as often high as low. MgO's was about 3 eV too low, and that of an oxide of Al and Ti 1.5 eV too high. So a change in the barrier for electrons between insulators was no better than predicting none.", "caveats": ["By our own rule, a cell is partly crystallised if its cations' strongest Bragg peak is over half a perfect crystal's. Glassy ones have 0.15 to 0.4 of it, and some lie between.", "The hybrid's gaps of these glasses can miss those of real films by about 2 eV either way. Silica's is 9.9 eV against a measured 8.9 (Afanas'ev and Stesmans, 2000), and MgO's barriers on GaN are 2.3 eV for holes and 0.1 for electrons, against a measured 1.2 and 2.8 (Supardan and colleagues, 2019)."], "why_null": "On GaN, this method put the conduction edge about 3 eV too low for MgO, and 1.5 eV too high for an oxide of Al and Ti, so it gives no barrier for electrons for insulators like those.", "against_photoemission": "This very pair wasn't compared. In the check's MgO on GaN, the insulator's conduction edge over the channel's valence edge is 2.91 eV below one group's measured value, and the barrier for holes is 1.12 eV above one group's measured value. This design may miss by another amount.", "quench_ps": 13.8, "partly_crystallised": false, "strongest_bragg_peak_of_the_cations": 0.262, "barriers_ev": {"electrons": null, "holes": 2.063}, "r2scan_gap_at_one_k_point_ev": 1.654, "largest_force_left_ev_angstrom": 0.237, "structure_from_learned_potential": {"lattice_angstrom": [[9.567, 5.524, 0.0], [-9.567, 5.524, 0.0], [0.0, 0.0, 48.082]], "sites_fractional": [["Ga", 0.9994, 0.499, 0.5837], ["Ga", 0.1659, 0.8326, 0.5829], ["Ga", 0.0024, 0.0037, 0.5828], ["Ga", 0.1683, 0.3352, 0.5847], ["Ga", 0.3339, 0.6651, 0.5831], ["Ga", 0.335, 0.1643, 0.5838], ["Ga", 0.5011, 0.4977, 0.5841], ["Ga", 0.6645, 0.8297, 0.5824], ["Ga", 0.5021, 0.9983, 0.5832], ["Ga", 0.6654, 0.3311, 0.5847], ["Ga", 0.8343, 0.6647, 0.5845], ["Ga", 0.835, 0.1657, 0.5839], ["N", 0.166, 0.6651, 0.5701], ["N", 0.3344, 0.9982, 0.57], ["N", 0.1702, 0.1696, 0.5704], ["N", 0.3346, 0.4987, 0.5703], ["N", 0.4989, 0.8313, 0.5694], ["N", 0.5004, 0.3311, 0.5703], ["N", 0.6677, 0.6635, 0.5701], ["N", 0.8332, 0.9991, 0.57], ["N", 0.6688, 0.1668, 0.5705], ["N", 0.8323, 0.4978, 0.5706], ["N", 0.9991, 0.8337, 0.5703], ["N", 0.0012, 0.3329, 0.5706], ["Ga", 0.1666, 0.6664, 0.5296], ["Ga", 0.3336, 1.0, 0.5296], ["Ga", 0.1675, 0.1675, 0.5298], ["Ga", 0.3336, 0.4996, 0.5298], ["Ga", 0.4997, 0.8331, 0.5293], ["Ga", 0.5002, 0.3332, 0.5298], ["Ga", 0.6669, 0.6659, 0.5297], ["Ga", 0.8333, 0.0001, 0.5295], ["Ga", 0.6671, 0.167, 0.5298], ["Ga", 0.833, 0.4996, 0.5299], ["Ga", 0.9995, 0.8331, 0.5297], ["Ga", 0.0004, 0.3333, 0.5299], ["N", 0.0, 0.5, 0.5162], ["N", 0.1667, 0.8333, 0.5162], ["N", 0.0, 0.0, 0.5162], ["N", 0.1667, 0.3333, 0.5162], ["N", 0.3333, 0.6667, 0.5162], ["N", 0.3333, 0.1667, 0.5162], ["N", 0.5, 0.5, 0.5162], ["N", 0.6667, 0.8333, 0.5162], ["N", 0.5, 0.0, 0.5162], ["N", 0.6667, 0.3333, 0.5162], ["N", 0.8333, 0.6667, 0.5162], ["N", 0.8333, 0.1667, 0.5162], ["Ga", 0.0, 0.5, 0.4755], ["Ga", 0.1667, 0.8333, 0.4755], ["Ga", 0.0, 0.0, 0.4755], ["Ga", 0.1667, 0.3333, 0.4755], ["Ga", 0.3333, 0.6667, 0.4755], ["Ga", 0.3333, 0.1667, 0.4755], ["Ga", 0.5, 0.5, 0.4755], ["Ga", 0.6667, 0.8333, 0.4755], ["Ga", 0.5, 0.0, 0.4755], ["Ga", 0.6667, 0.3333, 0.4755], ["Ga", 0.8333, 0.6667, 0.4755], ["Ga", 0.8333, 0.1667, 0.4755], ["N", 0.1667, 0.6667, 0.4622], ["N", 0.3333, 1.0, 0.4622], ["N", 0.1667, 0.1667, 0.4622], ["N", 0.3333, 0.5, 0.4622], ["N", 0.5, 0.8333, 0.4622], ["N", 0.5, 0.3333, 0.4622], ["N", 0.6667, 0.6667, 0.4622], ["N", 0.8333, 1.0, 0.4622], ["N", 0.6667, 0.1667, 0.4622], ["N", 0.8333, 0.5, 0.4622], ["N", 0.0, 0.8333, 0.4622], ["N", 1.0, 0.3333, 0.4622], ["Ga", 0.1667, 0.6667, 0.4215], ["Ga", 0.3333, 1.0, 0.4215], ["Ga", 0.1667, 0.1667, 0.4215], ["Ga", 0.3333, 0.5, 0.4215], ["Ga", 0.5, 0.8333, 0.4215], ["Ga", 0.5, 0.3333, 0.4215], ["Ga", 0.6667, 0.6667, 0.4215], ["Ga", 0.8333, 1.0, 0.4215], ["Ga", 0.6667, 0.1667, 0.4215], ["Ga", 0.8333, 0.5, 0.4215], ["Ga", 0.0, 0.8333, 0.4215], ["Ga", 1.0, 0.3333, 0.4215], ["N", 0.0, 0.5, 0.4082], ["N", 0.1667, 0.8333, 0.4082], ["N", 0.0, 0.0, 0.4082], ["N", 0.1667, 0.3333, 0.4082], ["N", 0.3333, 0.6667, 0.4082], ["N", 0.3333, 0.1667, 0.4082], ["N", 0.5, 0.5, 0.4082], ["N", 0.6667, 0.8333, 0.4082], ["N", 0.5, 0.0, 0.4082], ["N", 0.6667, 0.3333, 0.4082], ["N", 0.8333, 0.6667, 0.4082], ["N", 0.8333, 0.1667, 0.4082], ["Ga", 0.0, 0.5, 0.3675], ["Ga", 0.1667, 0.8333, 0.3675], ["Ga", 0.0, 0.0, 0.3675], ["Ga", 0.1667, 0.3333, 0.3675], ["Ga", 0.3333, 0.6667, 0.3675], ["Ga", 0.3333, 0.1667, 0.3675], ["Ga", 0.5, 0.5, 0.3675], ["Ga", 0.6667, 0.8333, 0.3675], ["Ga", 0.5, 0.0, 0.3675], ["Ga", 0.6667, 0.3333, 0.3675], ["Ga", 0.8333, 0.6667, 0.3675], ["Ga", 0.8333, 0.1667, 0.3675], ["N", 0.1667, 0.6667, 0.3542], ["N", 0.3333, 1.0, 0.3542], ["N", 0.1667, 0.1667, 0.3542], ["N", 0.3333, 0.5, 0.3542], ["N", 0.5, 0.8333, 0.3542], ["N", 0.5, 0.3333, 0.3542], ["N", 0.6667, 0.6667, 0.3542], ["N", 0.8333, 1.0, 0.3542], ["N", 0.6667, 0.1667, 0.3542], ["N", 0.8333, 0.5, 0.3542], ["N", 0.0, 0.8333, 0.3542], ["N", 1.0, 0.3333, 0.3542], ["H", 0.3333, 1.0, 0.333], ["H", 0.1667, 0.1667, 0.333], ["H", 0.3333, 0.5, 0.333], ["H", 0.5, 0.8333, 0.333], ["H", 0.6667, 0.6667, 0.333], ["H", 0.6667, 0.1667, 0.333], ["H", 0.8333, 0.5, 0.333], ["H", 0.0, 0.8333, 0.333], ["H", 1.0, 0.3333, 0.333], ["Ga", 0.0076, 0.5006, 0.9987], ["Ga", 0.163, 0.8273, 0.0014], ["Ga", 0.0045, 0.999, 0.0002], ["Ga", 0.1708, 0.334, 0.9985], ["Ga", 0.3359, 0.6682, 0.0004], ["Ga", 0.3386, 0.1694, 0.9967], ["Ga", 0.5008, 0.5007, 0.0], ["Ga", 0.6736, 0.8362, 0.9997], ["Ga", 0.5016, 0.9992, 0.0076], ["Ga", 0.6701, 0.338, 0.999], ["Ga", 0.8389, 0.6683, 0.0015], ["Ga", 0.8397, 0.1662, 0.0005], ["N", 0.1689, 0.6664, 0.0141], ["N", 0.3327, 0.999, 0.0123], ["N", 0.1733, 0.1675, 0.0124], ["N", 0.3349, 0.4999, 0.0137], ["N", 0.5054, 0.8344, 0.0143], ["N", 0.5021, 0.3324, 0.0127], ["N", 0.6705, 0.6673, 0.0132], ["N", 0.8381, 0.0004, 0.014], ["N", 0.6695, 0.1691, 0.0128], ["N", 0.8385, 0.5001, 0.0129], ["N", 0.0013, 0.8335, 0.0149], ["N", 0.0044, 0.3335, 0.0136], ["Ga", 0.1665, 0.6658, 0.0541], ["Ga", 0.3311, 0.0005, 0.0543], ["Ga", 0.1678, 0.1675, 0.0531], ["Ga", 0.333, 0.499, 0.0538], ["Ga", 0.5006, 0.8312, 0.055], ["Ga", 0.4999, 0.333, 0.0533], ["Ga", 0.667, 0.6665, 0.0538], ["Ga", 0.8342, 1.0, 0.0541], ["Ga", 0.6694, 0.1694, 0.0545], ["Ga", 0.8347, 0.5001, 0.0536], ["Ga", 0.9996, 0.8336, 0.0547], ["Ga", 0.0016, 0.334, 0.0537], ["N", 0.0, 0.5, 0.0673], ["N", 0.1667, 0.8333, 0.0673], ["N", 0.0, 0.0, 0.0673], ["N", 0.1667, 0.3333, 0.0673], ["N", 0.3333, 0.6667, 0.0673], ["N", 0.3333, 0.1667, 0.0673], ["N", 0.5, 0.5, 0.0673], ["N", 0.6667, 0.8333, 0.0673], ["N", 0.5, 0.0, 0.0673], ["N", 0.6667, 0.3333, 0.0673], ["N", 0.8333, 0.6667, 0.0673], ["N", 0.8333, 0.1667, 0.0673], ["Ga", 0.0, 0.5, 0.108], ["Ga", 0.1667, 0.8333, 0.108], ["Ga", 0.0, 0.0, 0.108], ["Ga", 0.1667, 0.3333, 0.108], ["Ga", 0.3333, 0.6667, 0.108], ["Ga", 0.3333, 0.1667, 0.108], ["Ga", 0.5, 0.5, 0.108], ["Ga", 0.6667, 0.8333, 0.108], ["Ga", 0.5, 0.0, 0.108], ["Ga", 0.6667, 0.3333, 0.108], ["Ga", 0.8333, 0.6667, 0.108], ["Ga", 0.8333, 0.1667, 0.108], ["N", 0.1667, 0.6667, 0.1213], ["N", 0.3333, 1.0, 0.1213], ["N", 0.1667, 0.1667, 0.1213], ["N", 0.3333, 0.5, 0.1213], ["N", 0.5, 0.8333, 0.1213], ["N", 0.5, 0.3333, 0.1213], ["N", 0.6667, 0.6667, 0.1213], ["N", 0.8333, 1.0, 0.1213], ["N", 0.6667, 0.1667, 0.1213], ["N", 0.8333, 0.5, 0.1213], ["N", 0.0, 0.8333, 0.1213], ["N", 1.0, 0.3333, 0.1213], ["Ga", 0.1667, 0.6667, 0.162], ["Ga", 0.3333, 1.0, 0.162], ["Ga", 0.1667, 0.1667, 0.162], ["Ga", 0.3333, 0.5, 0.162], ["Ga", 0.5, 0.8333, 0.162], ["Ga", 0.5, 0.3333, 0.162], ["Ga", 0.6667, 0.6667, 0.162], ["Ga", 0.8333, 1.0, 0.162], ["Ga", 0.6667, 0.1667, 0.162], ["Ga", 0.8333, 0.5, 0.162], ["Ga", 0.0, 0.8333, 0.162], ["Ga", 1.0, 0.3333, 0.162], ["N", 0.0, 0.5, 0.1754], ["N", 0.1667, 0.8333, 0.1754], ["N", 0.0, 0.0, 0.1754], ["N", 0.1667, 0.3333, 0.1754], ["N", 0.3333, 0.6667, 0.1754], ["N", 0.3333, 0.1667, 0.1754], ["N", 0.5, 0.5, 0.1754], ["N", 0.6667, 0.8333, 0.1754], ["N", 0.5, 0.0, 0.1754], ["N", 0.6667, 0.3333, 0.1754], ["N", 0.8333, 0.6667, 0.1754], ["N", 0.8333, 0.1667, 0.1754], ["Ga", 0.0, 0.5, 0.2161], ["Ga", 0.1667, 0.8333, 0.2161], ["Ga", 0.0, 0.0, 0.2161], ["Ga", 0.1667, 0.3333, 0.2161], ["Ga", 0.3333, 0.6667, 0.2161], ["Ga", 0.3333, 0.1667, 0.2161], ["Ga", 0.5, 0.5, 0.2161], ["Ga", 0.6667, 0.8333, 0.2161], ["Ga", 0.5, 0.0, 0.2161], ["Ga", 0.6667, 0.3333, 0.2161], ["Ga", 0.8333, 0.6667, 0.2161], ["Ga", 0.8333, 0.1667, 0.2161], ["N", 0.1667, 0.6667, 0.2294], ["N", 0.3333, 1.0, 0.2294], ["N", 0.1667, 0.1667, 0.2294], ["N", 0.3333, 0.5, 0.2294], ["N", 0.5, 0.8333, 0.2294], ["N", 0.5, 0.3333, 0.2294], ["N", 0.6667, 0.6667, 0.2294], ["N", 0.8333, 1.0, 0.2294], ["N", 0.6667, 0.1667, 0.2294], ["N", 0.8333, 0.5, 0.2294], ["N", 0.0, 0.8333, 0.2294], ["N", 1.0, 0.3333, 0.2294], ["H", 0.3333, 1.0, 0.2506], ["H", 0.1667, 0.1667, 0.2506], ["H", 0.3333, 0.5, 0.2506], ["H", 0.5, 0.8333, 0.2506], ["H", 0.6667, 0.6667, 0.2506], ["H", 0.6667, 0.1667, 0.2506], ["H", 0.8333, 0.5, 0.2506], ["H", 0.0, 0.8333, 0.2506], ["H", 1.0, 0.3333, 0.2506], ["Mg", 0.4665, 0.0164, 0.7554], ["Mg", 0.3476, 0.5077, 0.6415], ["O", 0.1241, 0.8138, 0.9637], ["O", 0.6607, 0.7045, 0.9155], ["Mg", 0.306, 0.1228, 0.6888], ["O", 0.0168, 0.4915, 0.9608], ["Mg", 0.4893, 0.971, 0.8862], ["O", 0.1322, 0.9485, 0.6717], ["O", 0.1358, 0.6178, 0.772], ["B", 0.7375, 0.1992, 0.9018], ["O", 0.3204, 0.9534, 0.722], ["O", 0.3921, 0.5097, 0.7842], ["O", 0.8289, 0.3547, 0.757], ["O", 0.8211, 0.6943, 0.867], ["O", 0.6601, 0.325, 0.6234], ["Mg", 0.4853, 0.9707, 0.6909], ["Mg", 0.0358, 0.4526, 0.7486], ["Mg", 0.7145, 0.7967, 0.845], ["O", 0.5402, 0.7726, 0.8217], ["O", 0.5233, 0.824, 0.7139], ["Mg", 0.6688, 0.9116, 0.7898], ["Mg", 0.7007, 0.0011, 0.9378], ["Mg", 0.1378, 0.9879, 0.7453], ["Mg", 0.207, 0.7591, 0.7416], ["O", 0.0101, 0.9913, 0.9623], ["O", 0.6728, 0.8405, 0.9619], ["O", 0.8922, 0.9315, 0.8636], ["Mg", 0.4649, 0.3042, 0.8336], ["Mg", 0.3404, 0.3521, 0.9337], ["Mg", 0.18, 0.8191, 0.6901], ["Mg", 0.998, 0.4096, 0.8763], ["O", 0.6573, 0.8232, 0.6203], ["Mg", 0.9906, 0.0978, 0.8869], ["B", 0.9333, 0.8325, 0.8666], ["Mg", 0.9435, 0.8533, 0.6947], ["O", 0.3078, 0.4607, 0.8505], ["Mg", 0.5227, 0.2248, 0.9338], ["B", 0.5126, 0.8047, 0.7421], ["O", 0.1629, 0.1386, 0.9121], ["O", 0.0679, 0.6188, 0.6741], ["O", 0.7414, 0.4752, 0.7136], ["O", 0.0902, 0.3141, 0.7452], ["O", 0.866, 0.0289, 0.9182], ["Mg", 0.2324, 0.3441, 0.698], ["O", 0.33, 0.6599, 0.6215], ["O", 0.3361, 0.0181, 0.7859], ["B", 0.0382, 0.1082, 0.703], ["O", 0.2752, 0.2302, 0.8537], ["O", 0.6345, 0.1324, 0.9217], ["O", 0.6006, 0.0383, 0.7854], ["Mg", 0.1149, 0.6723, 0.8088], ["O", 0.8155, 0.3051, 0.6687], ["O", 0.5056, 0.6706, 0.6667], ["O", 0.8398, 0.1627, 0.6229], ["O", 0.1674, 0.3397, 0.6238], ["Mg", 0.7943, 0.5364, 0.8437], ["Mg", 0.9962, 0.3374, 0.6402], ["O", 0.1727, 0.6028, 0.7161], ["O", 0.5912, 0.5001, 0.8412], ["Mg", 0.6632, 0.3039, 0.6918], ["O", 0.3379, 0.8385, 0.666], ["Mg", 0.2298, 0.0685, 0.88], ["Mg", 0.3369, 0.986, 0.6386], ["O", 0.0908, 0.2849, 0.8682], ["O", 0.3018, 0.7076, 0.8194], ["O", 0.788, 0.1623, 0.7271], ["Mg", 0.6019, 0.5465, 0.8833], ["Mg", 0.1946, 0.5186, 0.9436], ["O", 0.5058, 0.996, 0.6216], ["O", 0.5071, 0.507, 0.9622], ["B", 0.8932, 0.9208, 0.7872], ["O", 0.0279, 0.1903, 0.6826], ["Mg", 0.6672, 0.663, 0.6412], ["Mg", 0.9249, 0.1328, 0.7474], ["O", 0.0719, 0.873, 0.8687], ["O", 0.9203, 0.0021, 0.7155], ["O", 0.1729, 0.3311, 0.9599], ["Mg", 0.1409, 0.7776, 0.8939], ["Mg", 0.6727, 0.8219, 0.6871], ["B", 0.9985, 0.7556, 0.9498], ["O", 1.0, 0.4999, 0.6225], ["Mg", 0.1804, 0.0069, 0.9387], ["Mg", 0.3222, 0.6416, 0.7816], ["O", 0.1458, 0.6001, 0.8875], ["O", 0.6043, 0.2083, 0.7377], ["Mg", 0.8298, 0.1545, 0.688], ["Mg", 0.6536, 0.365, 0.7665], ["Mg", 0.3853, 0.6276, 0.6995], ["Mg", 0.2713, 0.3522, 0.7576], ["O", 0.7962, 0.8274, 0.8069], ["O", 0.3339, 0.1548, 0.6224], ["B", 0.7126, 0.5534, 0.6951], ["Mg", 0.4584, 0.5565, 0.8229], ["O", 0.2655, 0.172, 0.7667], ["Mg", 0.8219, 0.9818, 0.6369], ["B", 0.1377, 0.5664, 0.6884], ["Mg", 0.9992, 0.8497, 0.6377], ["B", 0.3566, 0.1512, 0.7818], ["O", 0.1661, 0.1379, 0.7142], ["Mg", 0.8461, 0.3338, 0.9475], ["O", 0.6834, 0.3537, 0.9603], ["O", 0.6906, 0.1476, 0.875], ["O", 0.6748, 0.5022, 0.6687], ["Mg", 0.174, 0.6742, 0.6375], ["Mg", 0.5446, 0.5809, 0.7534], ["Mg", 0.4909, 0.3266, 0.6428], ["O", 0.3248, 0.294, 0.6686], ["Mg", 0.8472, 0.6464, 0.736], ["O", 0.5466, 0.3921, 0.9123], ["Mg", 0.6689, 0.1583, 0.6406], ["O", 0.9321, 0.6226, 0.8163], ["Mg", 0.4987, 0.0611, 0.8142], ["O", 0.6033, 0.781, 0.757], ["O", 0.709, 0.5641, 0.7666], ["O", 0.3407, 0.5204, 0.918], ["Mg", 0.4948, 0.668, 0.9446], ["O", 0.5577, 0.8532, 0.9089], ["O", 0.039, 0.7888, 0.7245], ["O", 0.0081, 0.0175, 0.6214], ["O", 0.8316, 0.8438, 0.6627], ["O", 0.8414, 0.1658, 0.9627], ["O", 0.8403, 0.6621, 0.6232], ["O", 0.8608, 0.6791, 0.9613], ["O", 0.6691, 0.9945, 0.6702], ["O", 0.458, 0.9128, 0.8452], ["Mg", 0.0145, 0.1543, 0.944], ["B", 0.4328, 0.7995, 0.8296], ["Mg", 0.8286, 0.4858, 0.6415], ["O", 0.3842, 0.483, 0.7254], ["O", 0.4007, 0.8019, 0.7556], ["O", 0.7379, 0.6816, 0.7064], ["Mg", 0.4944, 0.8222, 0.6409], ["O", 0.8665, 0.3055, 0.9077], ["B", 0.6963, 0.2516, 0.8563], ["O", 0.3435, 0.6775, 0.9635], ["O", 0.8776, 0.0311, 0.7812], ["O", 0.1605, 0.8316, 0.6214], ["B", 0.5944, 0.7598, 0.899], ["Mg", 0.8463, 0.6919, 0.793], ["O", 0.4802, 0.2612, 0.7933], ["B", 0.2216, 0.3217, 0.857], ["O", 0.9752, 0.878, 0.7738], ["O", 0.5016, 0.4929, 0.6224], ["Mg", 0.8415, 0.8554, 0.9365], ["Mg", 0.3149, 0.5802, 0.8821], ["O", 0.5743, 0.2142, 0.843], ["O", 0.3531, 0.1642, 0.9581], ["Mg", 0.1794, 0.1775, 0.6391], ["B", 0.743, 0.2398, 0.741], ["O", 0.5486, 0.6966, 0.8735], ["O", 0.8154, 0.3772, 0.856], ["O", 0.0066, 0.7963, 0.9229], ["O", 0.3191, 0.9744, 0.9], ["O", 0.4924, 0.1495, 0.6747], ["Mg", 0.6675, 0.5162, 0.9431], ["O", 0.1975, 0.4927, 0.6765]]}, "structure_after_r2scan": {"lattice_angstrom": [[9.567, 5.524, 0.0], [-9.567, 5.524, 0.0], [0.0, 0.0, 48.082]], "sites_fractional": [["Ga", 0.9984, 0.4998, 0.5835], ["Ga", 0.1646, 0.8337, 0.583], ["Ga", 0.0009, 0.0039, 0.5832], ["Ga", 0.1665, 0.3353, 0.5849], ["Ga", 0.3324, 0.6652, 0.583], ["Ga", 0.334, 0.1649, 0.5835], ["Ga", 0.4997, 0.4978, 0.5842], ["Ga", 0.6634, 0.8299, 0.5828], ["Ga", 0.5015, 0.999, 0.5831], ["Ga", 0.6645, 0.332, 0.5846], ["Ga", 0.8334, 0.6662, 0.5847], ["Ga", 0.8334, 0.1659, 0.584], ["N", 0.1651, 0.6664, 0.5702], ["N", 0.3335, 0.9987, 0.5701], ["N", 0.1686, 0.1698, 0.5706], ["N", 0.3331, 0.4986, 0.5705], ["N", 0.4982, 0.8317, 0.5696], ["N", 0.4996, 0.3319, 0.5703], ["N", 0.6666, 0.6641, 0.5704], ["N", 0.8319, 0.9993, 0.5702], ["N", 0.6679, 0.1675, 0.5705], ["N", 0.8316, 0.4992, 0.5707], ["N", 0.998, 0.8345, 0.5704], ["N", 0.0, 0.3332, 0.5707], ["Ga", 0.1665, 0.6666, 0.5297], ["Ga", 0.3335, 0.9999, 0.5296], ["Ga", 0.1673, 0.1676, 0.5299], ["Ga", 0.3333, 0.4994, 0.5299], ["Ga", 0.4997, 0.8332, 0.5294], ["Ga", 0.5002, 0.3333, 0.5299], ["Ga", 0.6668, 0.666, 0.5299], ["Ga", 0.8331, 0.0001, 0.5297], ["Ga", 0.6671, 0.1672, 0.5299], ["Ga", 0.8328, 0.4999, 0.5301], ["Ga", 0.9993, 0.8332, 0.5298], ["Ga", 0.0003, 0.3333, 0.53], ["N", 0.0, 0.5, 0.5162], ["N", 0.1667, 0.8333, 0.5162], ["N", 0.0, 0.0, 0.5162], ["N", 0.1667, 0.3333, 0.5162], ["N", 0.3333, 0.6667, 0.5162], ["N", 0.3333, 0.1667, 0.5162], ["N", 0.5, 0.5, 0.5162], ["N", 0.6667, 0.8333, 0.5162], ["N", 0.5, 0.0, 0.5162], ["N", 0.6667, 0.3333, 0.5162], ["N", 0.8333, 0.6667, 0.5162], ["N", 0.8333, 0.1667, 0.5162], ["Ga", 0.0, 0.5, 0.4755], ["Ga", 0.1667, 0.8333, 0.4755], ["Ga", 0.0, 0.0, 0.4755], ["Ga", 0.1667, 0.3333, 0.4755], ["Ga", 0.3333, 0.6667, 0.4755], ["Ga", 0.3333, 0.1667, 0.4755], ["Ga", 0.5, 0.5, 0.4755], ["Ga", 0.6667, 0.8333, 0.4755], ["Ga", 0.5, 0.0, 0.4755], ["Ga", 0.6667, 0.3333, 0.4755], ["Ga", 0.8333, 0.6667, 0.4755], ["Ga", 0.8333, 0.1667, 0.4755], ["N", 0.1667, 0.6667, 0.4622], ["N", 0.3333, 1.0, 0.4622], ["N", 0.1667, 0.1667, 0.4622], ["N", 0.3333, 0.5, 0.4622], ["N", 0.5, 0.8333, 0.4622], ["N", 0.5, 0.3333, 0.4622], ["N", 0.6667, 0.6667, 0.4622], ["N", 0.8333, 1.0, 0.4622], ["N", 0.6667, 0.1667, 0.4622], ["N", 0.8333, 0.5, 0.4622], ["N", 0.0, 0.8333, 0.4622], ["N", 1.0, 0.3333, 0.4622], ["Ga", 0.1667, 0.6667, 0.4215], ["Ga", 0.3333, 1.0, 0.4215], ["Ga", 0.1667, 0.1667, 0.4215], ["Ga", 0.3333, 0.5, 0.4215], ["Ga", 0.5, 0.8333, 0.4215], ["Ga", 0.5, 0.3333, 0.4215], ["Ga", 0.6667, 0.6667, 0.4215], ["Ga", 0.8333, 1.0, 0.4215], ["Ga", 0.6667, 0.1667, 0.4215], ["Ga", 0.8333, 0.5, 0.4215], ["Ga", 0.0, 0.8333, 0.4215], ["Ga", 1.0, 0.3333, 0.4215], ["N", 0.0, 0.5, 0.4082], ["N", 0.1667, 0.8333, 0.4082], ["N", 0.0, 0.0, 0.4082], ["N", 0.1667, 0.3333, 0.4082], ["N", 0.3333, 0.6667, 0.4082], ["N", 0.3333, 0.1667, 0.4082], ["N", 0.5, 0.5, 0.4082], ["N", 0.6667, 0.8333, 0.4082], ["N", 0.5, 0.0, 0.4082], ["N", 0.6667, 0.3333, 0.4082], ["N", 0.8333, 0.6667, 0.4082], ["N", 0.8333, 0.1667, 0.4082], ["Ga", 0.0, 0.5, 0.3675], ["Ga", 0.1667, 0.8333, 0.3675], ["Ga", 0.0, 0.0, 0.3675], ["Ga", 0.1667, 0.3333, 0.3675], ["Ga", 0.3333, 0.6667, 0.3675], ["Ga", 0.3333, 0.1667, 0.3675], ["Ga", 0.5, 0.5, 0.3675], ["Ga", 0.6667, 0.8333, 0.3675], ["Ga", 0.5, 0.0, 0.3675], ["Ga", 0.6667, 0.3333, 0.3675], ["Ga", 0.8333, 0.6667, 0.3675], ["Ga", 0.8333, 0.1667, 0.3675], ["N", 0.1667, 0.6667, 0.3542], ["N", 0.3333, 1.0, 0.3542], ["N", 0.1667, 0.1667, 0.3542], ["N", 0.3333, 0.5, 0.3542], ["N", 0.5, 0.8333, 0.3542], ["N", 0.5, 0.3333, 0.3542], ["N", 0.6667, 0.6667, 0.3542], ["N", 0.8333, 1.0, 0.3542], ["N", 0.6667, 0.1667, 0.3542], ["N", 0.8333, 0.5, 0.3542], ["N", 0.0, 0.8333, 0.3542], ["N", 1.0, 0.3333, 0.3542], ["H", 0.3333, 1.0, 0.333], ["H", 0.1667, 0.1667, 0.333], ["H", 0.3333, 0.5, 0.333], ["H", 0.5, 0.8333, 0.333], ["H", 0.6667, 0.6667, 0.333], ["H", 0.6667, 0.1667, 0.333], ["H", 0.8333, 0.5, 0.333], ["H", 0.0, 0.8333, 0.333], ["H", 1.0, 0.3333, 0.333], ["Ga", 0.0034, 0.5002, 0.9983], ["Ga", 0.16, 0.8278, 0.0005], ["Ga", 0.0019, 0.9993, 0.9997], ["Ga", 0.1678, 0.335, 0.9985], ["Ga", 0.3331, 0.6684, 0.9997], ["Ga", 0.3353, 0.1714, 0.9974], ["Ga", 0.4984, 0.5022, 0.9999], ["Ga", 0.6716, 0.8366, 0.9991], ["Ga", 0.4995, 0.9997, 0.0075], ["Ga", 0.666, 0.3373, 0.9987], ["Ga", 0.8359, 0.668, 0.0011], ["Ga", 0.8378, 0.1661, 0.0005], ["N", 0.1665, 0.6669, 0.0134], ["N", 0.3302, 0.9993, 0.0119], ["N", 0.1693, 0.1683, 0.0124], ["N", 0.3324, 0.5009, 0.0134], ["N", 0.503, 0.8342, 0.0137], ["N", 0.5001, 0.3343, 0.0128], ["N", 0.6688, 0.6683, 0.013], ["N", 0.8356, 0.9998, 0.0137], ["N", 0.6677, 0.1695, 0.0127], ["N", 0.8353, 0.5001, 0.0127], ["N", 0.9992, 0.8336, 0.0145], ["N", 0.0022, 0.3342, 0.0134], ["Ga", 0.1661, 0.6659, 0.0538], ["Ga", 0.3306, 0.0003, 0.0542], ["Ga", 0.167, 0.1675, 0.0532], ["Ga", 0.3326, 0.4992, 0.0537], ["Ga", 0.5004, 0.8311, 0.0547], ["Ga", 0.4998, 0.3335, 0.0534], ["Ga", 0.6669, 0.6667, 0.0537], ["Ga", 0.8339, 0.9997, 0.0539], ["Ga", 0.6691, 0.1695, 0.0544], ["Ga", 0.8343, 0.5002, 0.0535], ["Ga", 0.9993, 0.8336, 0.0545], ["Ga", 0.0015, 0.3343, 0.0536], ["N", 0.0, 0.5, 0.0673], ["N", 0.1667, 0.8333, 0.0673], ["N", 0.0, 0.0, 0.0673], ["N", 0.1667, 0.3333, 0.0673], ["N", 0.3333, 0.6667, 0.0673], ["N", 0.3333, 0.1667, 0.0673], ["N", 0.5, 0.5, 0.0673], ["N", 0.6667, 0.8333, 0.0673], ["N", 0.5, 0.0, 0.0673], ["N", 0.6667, 0.3333, 0.0673], ["N", 0.8333, 0.6667, 0.0673], ["N", 0.8333, 0.1667, 0.0673], ["Ga", 0.0, 0.5, 0.108], ["Ga", 0.1667, 0.8333, 0.108], ["Ga", 0.0, 0.0, 0.108], ["Ga", 0.1667, 0.3333, 0.108], ["Ga", 0.3333, 0.6667, 0.108], ["Ga", 0.3333, 0.1667, 0.108], ["Ga", 0.5, 0.5, 0.108], ["Ga", 0.6667, 0.8333, 0.108], ["Ga", 0.5, 0.0, 0.108], ["Ga", 0.6667, 0.3333, 0.108], ["Ga", 0.8333, 0.6667, 0.108], ["Ga", 0.8333, 0.1667, 0.108], ["N", 0.1667, 0.6667, 0.1213], ["N", 0.3333, 1.0, 0.1213], ["N", 0.1667, 0.1667, 0.1213], ["N", 0.3333, 0.5, 0.1213], ["N", 0.5, 0.8333, 0.1213], ["N", 0.5, 0.3333, 0.1213], ["N", 0.6667, 0.6667, 0.1213], ["N", 0.8333, 1.0, 0.1213], ["N", 0.6667, 0.1667, 0.1213], ["N", 0.8333, 0.5, 0.1213], ["N", 0.0, 0.8333, 0.1213], ["N", 1.0, 0.3333, 0.1213], ["Ga", 0.1667, 0.6667, 0.162], ["Ga", 0.3333, 1.0, 0.162], ["Ga", 0.1667, 0.1667, 0.162], ["Ga", 0.3333, 0.5, 0.162], ["Ga", 0.5, 0.8333, 0.162], ["Ga", 0.5, 0.3333, 0.162], ["Ga", 0.6667, 0.6667, 0.162], ["Ga", 0.8333, 1.0, 0.162], ["Ga", 0.6667, 0.1667, 0.162], ["Ga", 0.8333, 0.5, 0.162], ["Ga", 0.0, 0.8333, 0.162], ["Ga", 1.0, 0.3333, 0.162], ["N", 0.0, 0.5, 0.1754], ["N", 0.1667, 0.8333, 0.1754], ["N", 0.0, 0.0, 0.1754], ["N", 0.1667, 0.3333, 0.1754], ["N", 0.3333, 0.6667, 0.1754], ["N", 0.3333, 0.1667, 0.1754], ["N", 0.5, 0.5, 0.1754], ["N", 0.6667, 0.8333, 0.1754], ["N", 0.5, 0.0, 0.1754], ["N", 0.6667, 0.3333, 0.1754], ["N", 0.8333, 0.6667, 0.1754], ["N", 0.8333, 0.1667, 0.1754], ["Ga", 0.0, 0.5, 0.2161], ["Ga", 0.1667, 0.8333, 0.2161], ["Ga", 0.0, 0.0, 0.2161], ["Ga", 0.1667, 0.3333, 0.2161], ["Ga", 0.3333, 0.6667, 0.2161], ["Ga", 0.3333, 0.1667, 0.2161], ["Ga", 0.5, 0.5, 0.2161], ["Ga", 0.6667, 0.8333, 0.2161], ["Ga", 0.5, 0.0, 0.2161], ["Ga", 0.6667, 0.3333, 0.2161], ["Ga", 0.8333, 0.6667, 0.2161], ["Ga", 0.8333, 0.1667, 0.2161], ["N", 0.1667, 0.6667, 0.2294], ["N", 0.3333, 1.0, 0.2294], ["N", 0.1667, 0.1667, 0.2294], ["N", 0.3333, 0.5, 0.2294], ["N", 0.5, 0.8333, 0.2294], ["N", 0.5, 0.3333, 0.2294], ["N", 0.6667, 0.6667, 0.2294], ["N", 0.8333, 1.0, 0.2294], ["N", 0.6667, 0.1667, 0.2294], ["N", 0.8333, 0.5, 0.2294], ["N", 0.0, 0.8333, 0.2294], ["N", 1.0, 0.3333, 0.2294], ["H", 0.3333, 1.0, 0.2506], ["H", 0.1667, 0.1667, 0.2506], ["H", 0.3333, 0.5, 0.2506], ["H", 0.5, 0.8333, 0.2506], ["H", 0.6667, 0.6667, 0.2506], ["H", 0.6667, 0.1667, 0.2506], ["H", 0.8333, 0.5, 0.2506], ["H", 0.0, 0.8333, 0.2506], ["H", 1.0, 0.3333, 0.2506], ["Mg", 0.456, 0.0338, 0.7542], ["Mg", 0.3446, 0.5075, 0.6417], ["O", 0.1179, 0.8161, 0.9627], ["O", 0.6466, 0.7148, 0.9114], ["Mg", 0.3053, 0.1217, 0.6917], ["O", 0.0079, 0.4882, 0.9604], ["Mg", 0.4795, 0.9915, 0.8874], ["O", 0.1283, 0.9525, 0.6734], ["O", 0.1264, 0.6356, 0.7727], ["B", 0.7338, 0.2049, 0.9023], ["O", 0.3284, 0.9622, 0.7186], ["O", 0.3782, 0.5299, 0.788], ["O", 0.8181, 0.3668, 0.7582], ["O", 0.8867, 0.7196, 0.8667], ["O", 0.6601, 0.3286, 0.6233], ["Mg", 0.4826, 0.974, 0.6909], ["Mg", 0.0263, 0.4682, 0.7498], ["Mg", 0.7295, 0.7728, 0.8522], ["O", 0.4698, 0.787, 0.8171], ["O", 0.5138, 0.8251, 0.7151], ["Mg", 0.633, 0.9239, 0.7928], ["Mg", 0.6977, 0.0039, 0.9378], ["Mg", 0.0881, 0.9958, 0.7518], ["Mg", 0.1995, 0.7794, 0.7426], ["O", 0.0042, 0.9917, 0.9617], ["O", 0.6691, 0.8405, 0.961], ["O", 0.9108, 0.9432, 0.862], ["Mg", 0.4675, 0.3418, 0.8333], ["Mg", 0.3308, 0.3448, 0.936], ["Mg", 0.1829, 0.825, 0.6898], ["Mg", 0.9909, 0.41, 0.8764], ["O", 0.6559, 0.8242, 0.6208], ["Mg", 0.9925, 0.1064, 0.8868], ["B", 0.9747, 0.866, 0.8655], ["Mg", 0.9457, 0.8692, 0.6973], ["O", 0.3083, 0.4871, 0.8537], ["Mg", 0.4966, 0.2061, 0.9316], ["B", 0.502, 0.8149, 0.7435], ["O", 0.1585, 0.1544, 0.9133], ["O", 0.061, 0.6266, 0.6737], ["O", 0.7639, 0.4924, 0.712], ["O", 0.067, 0.3215, 0.7518], ["O", 0.8595, 0.0274, 0.9168], ["Mg", 0.2362, 0.3497, 0.6984], ["O", 0.327, 0.6596, 0.6214], ["O", 0.3162, 0.0283, 0.7832], ["B", 0.0456, 0.1255, 0.7103], ["O", 0.2899, 0.2653, 0.8565], ["O", 0.6398, 0.1396, 0.9232], ["O", 0.5895, 0.0685, 0.7854], ["Mg", 0.069, 0.6725, 0.8073], ["O", 0.8154, 0.3096, 0.6687], ["O", 0.4978, 0.6702, 0.6675], ["O", 0.8368, 0.1641, 0.6229], ["O", 0.1634, 0.3389, 0.6242], ["Mg", 0.7827, 0.5416, 0.8464], ["Mg", 0.9914, 0.3399, 0.6404], ["O", 0.1634, 0.6181, 0.7164], ["O", 0.5952, 0.5405, 0.8452], ["Mg", 0.6643, 0.3153, 0.6916], ["O", 0.337, 0.8406, 0.6654], ["Mg", 0.2566, 0.1095, 0.8833], ["Mg", 0.3379, 0.9902, 0.6385], ["O", 0.088, 0.296, 0.8678], ["O", 0.2409, 0.725, 0.8262], ["O", 0.7714, 0.1696, 0.7289], ["Mg", 0.5033, 0.5197, 0.8883], ["Mg", 0.1859, 0.5165, 0.9436], ["O", 0.5056, 0.998, 0.6214], ["O", 0.5031, 0.5121, 0.9619], ["B", 0.8546, 0.9207, 0.7939], ["O", 0.0206, 0.1961, 0.6898], ["Mg", 0.6634, 0.6629, 0.6418], ["Mg", 0.9004, 0.1442, 0.7539], ["O", 0.114, 0.9194, 0.8699], ["O", 0.9391, 0.017, 0.7254], ["O", 0.1682, 0.3353, 0.9596], ["Mg", 0.0653, 0.7415, 0.8899], ["Mg", 0.6628, 0.8191, 0.688], ["B", 0.9903, 0.7579, 0.9496], ["O", 0.9985, 0.5023, 0.6222], ["Mg", 0.1802, 0.0138, 0.9383], ["Mg", 0.3132, 0.6719, 0.7868], ["O", 0.1231, 0.6001, 0.8893], ["O", 0.5946, 0.2288, 0.7378], ["Mg", 0.8249, 0.1629, 0.6903], ["Mg", 0.6415, 0.3703, 0.7694], ["Mg", 0.3733, 0.6343, 0.7002], ["Mg", 0.251, 0.3675, 0.7619], ["O", 0.7471, 0.8182, 0.8117], ["O", 0.3326, 0.1564, 0.6221], ["B", 0.7211, 0.5645, 0.695], ["Mg", 0.4564, 0.6013, 0.826], ["O", 0.2309, 0.1831, 0.7728], ["Mg", 0.8185, 0.9846, 0.6381], ["B", 0.1274, 0.573, 0.689], ["Mg", 0.9963, 0.8522, 0.6393], ["B", 0.3297, 0.1593, 0.7834], ["O", 0.1793, 0.158, 0.7175], ["Mg", 0.8358, 0.3276, 0.9475], ["O", 0.673, 0.3478, 0.9599], ["O", 0.6734, 0.1632, 0.8756], ["O", 0.6737, 0.5083, 0.669], ["Mg", 0.1722, 0.6769, 0.6377], ["Mg", 0.522, 0.5898, 0.7558], ["Mg", 0.488, 0.3248, 0.6432], ["O", 0.3209, 0.2951, 0.6688], ["Mg", 0.8385, 0.6498, 0.7376], ["O", 0.5195, 0.3844, 0.9134], ["Mg", 0.6661, 0.1613, 0.6412], ["O", 0.8791, 0.5997, 0.8127], ["Mg", 0.4846, 0.0905, 0.8139], ["O", 0.5917, 0.7934, 0.7594], ["O", 0.6822, 0.5639, 0.7654], ["O", 0.3472, 0.5257, 0.9144], ["Mg", 0.4937, 0.6725, 0.9439], ["O", 0.5421, 0.8643, 0.9086], ["O", 0.0326, 0.8073, 0.7299], ["O", 0.0052, 0.0182, 0.6218], ["O", 0.8313, 0.8538, 0.6648], ["O", 0.8398, 0.164, 0.9627], ["O", 0.8382, 0.6668, 0.6236], ["O", 0.8533, 0.6782, 0.9609], ["O", 0.6683, 0.9987, 0.6715], ["O", 0.4262, 0.9412, 0.8461], ["Mg", 0.0091, 0.1547, 0.9438], ["B", 0.3785, 0.8203, 0.831], ["Mg", 0.8285, 0.4907, 0.6415], ["O", 0.3669, 0.4902, 0.7278], ["O", 0.3928, 0.8192, 0.7568], ["O", 0.7384, 0.6885, 0.7067], ["Mg", 0.4902, 0.8222, 0.641], ["O", 0.8669, 0.304, 0.9073], ["B", 0.6921, 0.2726, 0.8574], ["O", 0.338, 0.6741, 0.9624], ["O", 0.8434, 0.0331, 0.7875], ["O", 0.159, 0.8352, 0.6216], ["B", 0.5828, 0.7781, 0.8966], ["Mg", 0.7972, 0.6877, 0.7942], ["O", 0.4585, 0.2673, 0.795], ["B", 0.2237, 0.3452, 0.8589], ["O", 0.9411, 0.8807, 0.7816], ["O", 0.4985, 0.4928, 0.6226], ["Mg", 0.8332, 0.8541, 0.9354], ["Mg", 0.2999, 0.6083, 0.8828], ["O", 0.5799, 0.2525, 0.8423], ["O", 0.3422, 0.1732, 0.959], ["Mg", 0.1793, 0.177, 0.6393], ["B", 0.7305, 0.2531, 0.7422], ["O", 0.54, 0.7267, 0.8701], ["O", 0.8173, 0.3927, 0.8582], ["O", 0.993, 0.7983, 0.9226], ["O", 0.3579, 0.048, 0.9071], ["O", 0.4948, 0.1578, 0.6737], ["Mg", 0.6537, 0.502, 0.9433], ["O", 0.1878, 0.4979, 0.6777]]}, "definitions": "The barrier for holes is the channel's valence edge less the insulator's, and that for electrons is the insulator's conduction edge less the channel's. By our own rule, the glass's valence edge passes over one filled level for every 20 anions, which in oxides usually puts it 0.2 to 0.7 eV under the highest, and with nitrogen can put it further. Its conduction edge passes over up to as many empty levels that are spread over fewer than ten atoms.", "run_times": ["r²SCAN and HSE06 on the channel's crystal (4 atoms): 11 s on 16 vCPUs (Intel Xeon).", "melt, quench and vibrations of the glass with PET-MAD, 6 runs (126 atoms): 6,034 to 6,308 s each on 4 vCPUs (AMD EPYC).", "r²SCAN relaxation of the glass in the DFT code, 6 runs (126 atoms): 166 to 426 s each on 16 vCPUs (AMD EPYC).", "levels of the glass in the DFT code, once with HSE06 and twice with dielectric-dependent PBE0, 6 runs (126 atoms): 263 to 606 s each on 16 vCPUs (AMD EPYC, Intel Xeon).", "melt and quench of the insulator on the channel with PET-MAD, 10 runs (324 atoms): 1,649 to 8,373 s each on 16 vCPUs (AMD EPYC).", "r²SCAN relaxation of the stack in the DFT code, 10 runs (414 atoms): 363 to 1,148 s each on 16 vCPUs (AMD EPYC, Intel Xeon)."]}